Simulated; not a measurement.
{"formula": "YCuGe", "space_group": "P6_3/mmc", "property": "relaxed structure and formation energy", "method": {"name": "r²SCAN", "program": "dft", "known_error": "On alloys and other crystals with few anions or none in our tests, it missed measured formation enthalpies by 0.05 eV per atom and volumes by 1.5% on average. Its competing phases and elements may have used any of our builds. Put on one zero, their energies agreed within 0.13 meV per atom in nine of ten, but about one magnetic run in fifty ended in another state."}, "notes": ["A learned potential took the relaxation's first steps, and DFT finished it. No distortion of lower symmetry was looked for, except any that an order of spins or orbitals brings, so the crystal may be unstable against one.", "The hull is built from a list of measured and predicted phases of these elements, in the same method. Most of those were relaxed by a learned potential and then loosely by DFT, which in a few left the potential's cell as it was.", "In our tests the cohesive energies of 22 transition metals missed by 0.4 eV per atom on average, and a compound carries its elements' errors in proportion.", "The states at the Fermi level are averaged over about 0.1 eV.", "The formation energy is relative to hcp Y (ferromagnetic in r²SCAN, unlike the real metal; the moments lower that metal by about 40 meV per Y atom), fcc Cu and diamond Ge."], "caution": "Some of these results are doubtful; see the notes after them.", "values": {"formation_energy_eV_per_atom": -0.766, "energy_above_hull_meV_per_atom": 0, "cohesive_energy_eV_per_atom": 4.73, "band_gap_eV": 0.0, "states_at_fermi_level_per_eV_per_atom": 0.31, "unenhanced_sommerfeld_coefficient_mJ_per_K2_per_mol_of_atoms": 0.73, "density_g_per_cm3": 6.51, "volume_Å3_per_atom": 19.13, "magnetic_order": "none", "dimensions_of_bonding": 3, "is_polar": false, "nearest_neighbours_Å": {"Cu–Ge": 2.41, "Y–Cu": 3.07}, "neighbours": {"Y": "6 Cu at 3.07 Å and 6 Ge at 3.07 Å", "Cu": "3 Ge at 2.41 Å and 6 Y at 3.07 Å", "Ge": "3 Cu at 2.41 Å and 6 Y at 3.07 Å"}, "shortest_distances_of_other_pairs_Å": {"Y–Y": 3.79}, "lowest_mixture_of_other_formulas": [{"formula": "Y3Cu4Ge4", "space_group": "Immm", "share_of_atoms": 0.624, "formation_energy_eV_per_atom": -0.689, "structure_is_from": "the Materials Project"}, {"formula": "Y4Ge3", "space_group": "I-43d", "share_of_atoms": 0.248, "formation_energy_eV_per_atom": -1.013, "structure_is_by_analogy": true}, {"formula": "YCu5", "space_group": "P6/mmm", "share_of_atoms": 0.128, "formation_energy_eV_per_atom": -0.194, "structure_is_from": "the Materials Project"}], "energy_above_that_mixture_meV_per_atom": -60}, "structure": {"cell": {"a": 4.181, "c": 7.581}, "sites": [["Y", "2a", 0, 0, 0], ["Cu", "2c", "1/3", "2/3", 0.25], ["Ge", "2d", "1/3", "2/3", 0.75]], "relaxed_in": "r²SCAN", "before_relaxation": {"source": "a calculated one from the Open Quantum Materials Database", "space_group": "P6_3/mmc", "cell": {"a": 4.226, "c": 7.506}, "sites": [["Y", "2a", 0, 0, 0], ["Cu", "2c", "1/3", "2/3", 0.25], ["Ge", "2d", "1/3", "2/3", 0.75]]}}, "notes_on_the_results": {"notes": ["Learned potentials relaxed some other structures of this formula and put them higher, and DFT didn't calculate them, so one may still be lower. The nearest is in space group P-6m2, and is estimated to lie about 35 meV per atom higher.", "The relaxed crystal is itself among the listed phases, one built by analogy with a form of TbCuGe.", "No lower state came from starting with parallel spins."]}, "run_times": {"relaxation_and_ground_state": ["The learned potential PET-MAD, first guess at the structure, which DFT may not use (6 atoms): 10 s on 4 vCPUs (AMD EPYC).", "r²SCAN single point, 5 runs (6 atoms): from 7 s (405 k-points, light settings) to 12 s (1,008 k-points) on 4 vCPUs (AMD EPYC), summing to 53 s.", "r²SCAN relaxation (6 atoms, 405 k-points, 5 steps): 13 s on 4 vCPUs (AMD EPYC).", "r²SCAN single point with band energies (6 atoms, 600 k-points, bands at 168 k-points): 15 s on 4 vCPUs (AMD EPYC).", "Together these used 6.1 vCPU-minutes."]}}